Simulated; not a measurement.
{"formula": "BaCu2GeSeS3", "space_group": "P1", "property": "surface energy and band edges", "of": {"face": "(1 0 -1)", "terminations": ["CuS2, with BaGe at 1.32 Å beneath it as cut", "CuSeS, with BaGe at 1.33 Å beneath it as cut"]}, "method": {"name": "r²SCAN on a slab", "program": "dft"}, "notes": ["The cut breaks 6.4 Ba–S (3.28 to 3.35 Å) and 2.1 Ba–Se (3.33 Å) bonds per nm², besides 2.1 Cu–S (2.98 Å) and 2.1 Cu–Se (3.14 Å) contacts, for the two new faces together.", "The slab's two sides differ, so its energy and stress are their means, and any pair of numbers is in the order of the terminations.", "The slab is bare and stoichiometric. A learned potential (PET-OMat) chose its cut and starting positions, from which r²SCAN relaxed it, with its middle held.", "The remaining notes are on the crystal's structure and ground state.", "r²SCAN puts Cu's and Ag's filled d levels too high, so such a compound's gap is typically 0.6 to 1.1 eV too narrow, and can close."], "caution": "Some of these results are doubtful; see the notes after them.", "values": {"mean_surface_energy_J_per_m2": null, "ionisation_energy_eV": null, "electron_affinity_eV": null}, "structure": {"cell": {"a": 6.283, "b": 6.287, "c": 6.332, "alpha": 60.86, "beta": 80.69, "gamma": 61.14}, "sites": [["Ba", "1a", 0, 0, 0], ["Cu", "1a", 0.3333, 0.4901, 0.6599], ["Cu", "1a", 0.6691, 0.4962, 0.3522], ["Ge", "1a", 0.5043, 0.9819, 0.513], ["Se", "1a", 0.4884, 0.3818, 0.1643], ["S", "1a", 0.1747, 0.9377, 0.5024], ["S", "1a", 0.5076, 0.0394, 0.8345], ["S", "1a", 0.8398, 0.6135, 0.5195]], "relaxed_in": "r²SCAN", "starting_structure": "a calculated one from the Open Quantum Materials Database", "slab": {"atoms": 40, "thickness_A": 20.4, "surface_cell": {"a": 6.29, "b": 7.42, "gamma": 91.3}}}, "ground_state": {"method": "r²SCAN", "program": "dft", "energy_above_hull_meV_per_atom": 49, "magnetic_order": "none"}, "notes_on_the_results": {"notes": ["More than 3.5 Å below the face, neighbouring atoms move 0.8 Å against each other as the slab relaxes, so it may no longer be a piece of this crystal. So its figures are unreliable, and none is given as a value."], "on_the_method": {"known_error": "None applies, since it gives no value."}}, "run_times": {"this_property": ["The learned potential PET-OMat, first guess at the structure, which DFT may not use (8 atoms): 13 s on 4 vCPUs (AMD EPYC).", "The learned potential PET-OMat, screening and relaxations of candidate slabs, 4 runs (at most 128 atoms): from 64 s (1 face) to 6.2 min (13 faces) on 16 vCPUs, summing to 13 min.", "r²SCAN single point, 9 runs: from 13 s (16 atoms, 105 k-points) to 99 s (48 atoms, 15 k-points, cell with vacuum) on 16 vCPUs, summing to 7.4 min.", "r²SCAN single point, 2 runs (8 atoms): 49 s (180 k-points) and 54 s (200 k-points) on 4 vCPUs (Intel Xeon).", "r²SCAN relaxation in a fixed cell, 3 runs (cell with vacuum): from 19 s (24 atoms, 12 k-points, 4 steps) to 1.9 min (40 atoms, 12 k-points, 11 steps) on 16 vCPUs, summing to 3.1 min.", "r²SCAN single point with band energies (40 atoms, 20 k-points, bands at 20 k-points, cell with vacuum): 46 s on 16 vCPUs (AMD EPYC).", "r²SCAN single point with band energies (8 atoms, 5×5×5 k-mesh, bands at 1 k-point): 37 s on 4 vCPUs (Intel Xeon).", "HSE06 single point with band energies (8 atoms, 5×5×5 k-mesh, bands at 1 k-point): 60 s on 16 vCPUs (AMD EPYC).", "Together these used 6.8 vCPU-hours.", "These runs were for 4 cuts of its faces together."]}}